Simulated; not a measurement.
{"formula": "CaSnO3", "space_group": "Pnma", "property": "self-trapping of a carrier as a small polaron", "of": {"carrier": "electron"}, "method": {"name": "r²SCAN supercell at one k-point, searched from several distortions in PBEsol, with the carrier's self-interaction avoided by taking its energy from an orbital of the distorted, neutral cell and its forces from a run with a twentieth of it", "program": "VASP 6.6.1, with our DFT code for the permittivities", "known_error": "In 34 cases in oxides and halides, of which only three were free holes, it agreed with measurement on whether a carrier traps itself."}, "notes": ["A starting distortion around a single atom was calculated for Sn, and for no other element.", "The values leave out spin–orbit coupling.", "The remaining notes are on the crystal's structure and ground state.", "The gap in r²SCAN is typically 20 to 30% too narrow, by our tests."], "structure": {"cell": {"a": 5.684, "b": 7.894, "c": 5.513}, "sites": [["Ca", "4c", 0.0533, 0.25, 0.4859], ["Sn", "4a", 0, 0, 0], ["O", "4c", 0.4614, 0.25, 0.6036], ["O", "8d", 0.2013, 0.5543, 0.6979]], "relaxed_in": "r²SCAN", "starting_structure": "a measured one from the Crystallography Open Database"}, "values": {"trapping_energy_eV": 0.0}, "ground_state": {"method": "r²SCAN", "program": "our DFT code", "energy_above_hull_meV_per_atom": 0, "magnetic_order": "none"}, "notes_on_the_results": {"notes": ["The supercell has 80 atoms, and its images lie 11.0 Å apart. In that cell, at one mean-value k-point, away from Γ, VASP relaxed two starting distortions with PBEsol, in which none bound the electron, and then the likeliest of them with r²SCAN. In r²SCAN, at that k-point, the undistorted cell's lowest empty orbital is 50% on Sn and 48% on O, counting only what lies within spheres about the atoms, which would miss much of it if it is s-like.", "No self-trapped electron was found. From the likeliest starting structure it spread too far to count as localised in both functionals, even when the forces that it exerts on the atoms were artificially increased. So the trapping energy is given as 0. A large polaron, wider than the cell, isn't ruled out."]}, "run_times": {"this_property": ["Our DFT code, r²SCAN single point (20 atoms, 36 k-points): 11 s on 4 vCPUs (AMD EPYC).", "Our DFT code, r²SCAN DFPT Γ-point phonons, permittivity and Born charges with their ground state (20 atoms, 36 k-points, further k-points of its own for the field's response): 36 s on 16 vCPUs (AMD EPYC).", "pydefect, finite-size charge corrections: 3 s on 4 vCPUs (AMD EPYC)."]}}